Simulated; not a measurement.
{"formula": "CrMnGaC", "space_group": "P6_3mc", "property": "altermagnetism and spin splitting", "method": {"name": "r²SCAN", "program": "dft", "known_error": "Its classing of a given order agreed with a second analysis for all 137 antiferromagnets in our tests, and r²SCAN overstated the largest splitting by 40% in the one metal that we set against photoemission (Yang et al., arXiv:2405.12575)."}, "notes": ["In the calculated order, spins are opposed in all of the Cr–Mn pairs at 2.68 Å and in none of the Cr–Cr pairs at 2.94 Å. The real crystal's pattern can be another.", "The remaining notes are on the crystal's structure and ground state.", "r²SCAN puts the magnetic metals Cr, Fe and Co too low in energy beside many of their compounds, so one that has been made can seem unstable, most of all where that element is among its competing phases.", "r²SCAN can give a metal moments that are too large, or that the real one lacks, and can choose the wrong order."], "structure": {"cell": {"a": 2.943, "c": 12.312}, "sites": [["Cr", "2b", "1/3", "2/3", 0], ["Mn", "2b", "1/3", "2/3", 0.3312], ["Ga", "2b", "1/3", "2/3", 0.6639], ["C", "2a", 0, 0, 0.4215]], "relaxed_in": "r²SCAN", "starting_structure": "a calculated one from the Open Quantum Materials Database"}, "values": {"is_altermagnet": true, "largest_spin_moment_within_a_sphere_μB": 2.75, "wave_type": "g", "mean_splitting_in_the_top_1_eV_of_filled_states_eV": 0.011, "mean_splitting_in_the_bottom_1_eV_of_empty_states_eV": 0.01, "largest_splitting_in_those_filled_states_eV": 0.102, "largest_spin_polarisation_of_a_current_percent": 0, "is_clearly_below_other_sorts_of_order": null, "best_other_order_less_best_altermagnet_meV_per_magnetic_atom": 4.3}, "ground_state": {"method": "r²SCAN", "program": "dft", "energy_above_hull_meV_per_atom": 14, "magnetic_order": "antiferromagnetic"}, "notes_on_the_results": {"notes": ["It is an altermagnet, of g-wave type. No translation or inversion takes one spin's atoms to the other's, but a sixfold screw rotation does. So the two spins' bands are split, with a sign that changes across four surfaces through Γ. Of the orders that were searched, the best that isn't an altermagnet lies 5.4 meV per Cr or Mn atom higher. An order that alternates from cell to cell is no altermagnet. For each of the 3 distinct ways to double the cell, the one that is most like this order was also run, with no atom moved from this order's own relaxed structure. The lowest of those, which alternates across the (001) planes, lies 4.3 meV per Cr or Mn atom higher. The energy that is given for the best other order counts the lowest of the doubled cells too.", "The splittings leave out spin–orbit coupling, and are between each band and the same band of the other spin at its k-point. A mean splitting is over a mesh of 1,009 k-points that is skewed to keep off the planes where symmetry allows no splitting. The largest splitting found in the top 1 eV of the filled states is 0.10 eV, between −0.79 and −0.69 eV from the Fermi level, at a point near k = (0.29, 0, 0.22). Bands are paired in order of energy, which understates a splitting where they cross. By its symmetry, a current is unpolarised in every direction. Here k is in the reciprocal axes of the conventional cell."]}, "run_times": {"this_property": ["r²SCAN single point with band energies (8 atoms, 1,156 k-points, bands at 504 k-points, spin-polarised): 28 s on 16 vCPUs (AMD EPYC).", "r²SCAN single point (8 atoms, 784 k-points, spin-polarised): 39 s on 4 vCPUs (Intel Xeon).", "r²SCAN single point, 3 runs (16 atoms, 392 k-points, spin-polarised): 19 to 27 s each on 16 vCPUs (AMD EPYC), summing to 69 s.", "Together these used 28 vCPU-minutes."]}}